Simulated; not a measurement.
{"material": "amorphous Ti₀.₉Sc₀.₁O₁.₉₅ on GaAs", "family": "amorphous insulators on silicon, germanium and other cubic channels", "design": {"channel": "GaAs", "host": "Ti", "guest": "Sc", "share": 0.1, "nitrogen": 0}, "what": "band alignment of amorphous Ti₀.₉Sc₀.₁O₁.₉₅ and GaAs(001), as the mean of 10 stacks", "method": "A stack is periodic, with two abrupt interfaces on GaAs(001), and has no native oxide, interlayer or hydrogen. No fixed charge is added. Both of the channel's faces end in Ga. The insulator has just enough extra anions to take the electrons of the faces' cut bonds. The insulator was melted and quenched between the faces by the learned potential PET-MAD, with every mass set to 25 u, under restraints that keep the channel whole, its back bonds free of anions, the anions apart and the film unpolarised. Then r²SCAN relaxed it for up to about eight steps at one k-point, with the channel's inner planes held, and lined up the two sides by the potentials at their atoms. The insulator's edges are medians over 6 cells of the glass alone, which PET-MAD quenched and r²SCAN relaxed. They are from PBE0 with 1/ε∞ of exact exchange, in one snapshot of PET-MAD's zero-point and 300 K vibrations. The channel's edges are HSE06's at r²SCAN's lattice, with the valence edge raised as spin–orbit coupling raises r²SCAN's. The code is our DFT code, but for the channel's lattice and spin–orbit shift and the glass's ε∞, which are VASP's. VASP is version 6.6.1, in our patched build r9 for the channel, and our patched build r10 for the permittivity. Stacks and cells of the glass are tested by their structures, with limits of our own, and those that fail are left out of the means. A stack fails if no chain of bonds leads through its insulator, if it holds a molecule of N₂, or if it partly crystallised. A cell of the glass fails for either of the last two reasons, and also counts as partly crystallised if neighbouring cations' bond-order vectors q₆ overlap by over 0.5 on average. One with a bond between two anions is also run in r²SCAN on 2×2×2 k-points, and fails unless it has a gap of at least 0.5 eV there. Any that fail several tests are counted under only one. The method's own check against measurements was made without these tests. In 1 of the 6 cells of the glass that count, the relaxation stopped with a force of over 0.1 eV/Å left. The largest is 0.51 eV/Å. In 4 of the 6 cells of the glass that count, the conduction edge passes over a different number of empty levels in the snapshot than at rest, so its shift with the vibrations is partly a change of level. PET-MAD gives forces in two ways, as the gradient of its energy and by a quicker direct prediction, which needn't agree with it. The glass alone was quenched with the gradient. The stacks, and the glasses in the method's own check against measurements, were quenched with the direct forces. On average, the middles of the stacks' films are 92% as dense as the glass. The optical permittivity is from r²SCAN in VASP.", "check_against_measurements": {"summary": "This method failed its check, against internal photoemission from one group on 12 channels and photoemission from seven groups on silicon. Between channels, a change in the insulator's conduction edge over the channel's valence edge was 0.68 eV off (root mean square), where 0.5 was allowed and predicting no change gives 0.70. A change of insulator was 0.69 eV off for electrons, against 0.64, and 0.87 for holes, against 0.92. Without silica, both were about twice as far off as predicting no change. Against internal photoemission, the conduction edges of insulators other than silica lay 0.5 eV too low on silicon, on average, and 0.5 eV too high on germanium. Barriers for holes were 0.7 eV too high on average, and Al₂O₃'s and HfO₂'s on silicon 0.9 to 2.3 eV too high. Nine of the alloy channels weren't compared, SiGe among them. The channel's gap, which the barrier for electrons subtracts, is unchecked, as are the density, the permittivity and the bonds.", "properties": {}}, "caveats": ["The potential feels no long-range field, and it sets where the ions near the interface end up, and so the interface's dipole. Melting eight pairs again in r²SCAN moved their mean barriers by up to 0.7 eV, and the standard errors leave that out.", "A stack has a gap if r²SCAN gives it over 0.3 eV at its one k-point. The others are averaged in, and the mean is unsound if they are the majority.", "By our own rule, a cell is partly crystallised if its cations' strongest Bragg peak is over half a perfect crystal's. Glassy ones have 0.15 to 0.4 of it, and some lie between.", "The hybrid's gaps of these glasses can miss those of real films by about 2 eV either way. Silica's is 9.9 eV against a measured 8.9 (Afanas'ev and Stesmans, 2000)."], "percent_of_stacks_with_a_gap": 100.0, "channel_gap_ev": 1.231, "values": {"electron_barrier_ev": 0.78, "hole_barrier_ev": 2.903, "insulator_gap_ev": 4.915, "density_g_cm3": 3.324, "optical_permittivity": 4.482}, "standard_errors_of_sampling": {"electron_barrier_ev": 0.091, "hole_barrier_ev": 0.078, "insulator_gap_ev": 0.058, "density_g_cm3": 0.024, "optical_permittivity": 0.037}, "standard_deviation_between_stacks_ev": 0.232, "with_the_glass_edges_from": {"r2scan": {"electron_barrier_ev": -0.017, "hole_barrier_ev": 2.132}, "hse06": {"electron_barrier_ev": 0.534, "hole_barrier_ev": 2.782}, "dielectric_dependent_pbe0_at_rest": {"electron_barrier_ev": 0.795, "hole_barrier_ev": 3.038}}, "tests_of_the_structures": {"stacks": {"calculated": 10, "passed": 10}, "cells_of_the_glass": {"calculated": 6, "passed": 6}}, "definitions": "The barrier for holes is the channel's valence edge less the insulator's, and that for electrons is the insulator's conduction edge less the channel's. By our own rule, the glass's valence edge passes over one filled level for every 20 anions, which in oxides usually puts it 0.2 to 0.7 eV under the highest, and with nitrogen can put it further. Its conduction edge passes over up to as many empty levels that are spread over fewer than ten atoms.", "run_times": ["r²SCAN and HSE06 on the channel's crystal in our DFT code (8 atoms): 46 s on 16 vCPUs (Intel Xeon).", "melt and quench of the insulator on the channel with PET-MAD, 10 runs (230 atoms): 1,142 to 4,284 s each on 16 vCPUs (AMD EPYC).", "r²SCAN relaxation of the stack in our DFT code, 10 runs (230 atoms): 232 to 884 s each on 16 vCPUs (AMD EPYC, Intel Xeon).", "melt, quench and vibrations of the glass with PET-MAD, on its energy's gradient, 6 runs (106 atoms): 3,785 to 3,989 s each on 4 vCPUs (AMD EPYC).", "r²SCAN relaxation of the glass in our DFT code, 6 runs (106 atoms): 157 to 917 s each on 16 vCPUs (AMD EPYC, Intel Xeon).", "levels of the glass in our DFT code, once with HSE06 and twice with dielectric-dependent PBE0, 6 runs (106 atoms): 268 to 999 s each on 16 vCPUs (AMD EPYC, Intel Xeon)."]}